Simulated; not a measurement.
{"formula": "Ni6SnSi", "space_group": "P4/mmm", "property": "optical response and colour of a metal", "method": {"name": "r²SCAN", "program": "dft", "known_error": "In our tests on 21 metals, its reflectance near 633 nm missed the measured one by 4 percentage points in the median, but by 19 to 28 in copper, TiN and AuAl₂, and in an earlier test by 38 in VN."}, "notes": ["The spectrum is that of independent particles, without local fields or spin–orbit coupling. The free electrons' damping isn't calculated, but taken as 0.1 eV. The transitions between bands are smeared by 0.1 eV, and their lifetimes, which would smooth peaks and dips, are left out.", "A reflectance is a flat surface's at normal incidence, and the colour is that of its mirror reflection in daylight. They and ε are means over polarisations. The film is free-standing and has that mean ε, and the sunlight is AM1.5G. The sphere is far smaller than the wavelength, and a value for a range is a mean over photon energy.", "These are the figures of the magnetic order that is given, and can change much with that order. The plasma energy and colour can be far off if the moments are false.", "The lowest plasmon is taken as the first energy at which ε₁ rises through zero with an ε₂ under 2, or under 5 if that zero is sharp. The strongest peak of energy loss can lie far higher. Over 8 eV ε₁ often grazes zero, so the plasmon can be many eV wide, and another zero could have counted. Its energy hasn't been tested against measurement."], "caution": "The crystal's structure or ground state is in some doubt; see the notes after the results.", "values": {"unscreened_plasma_energy_of_free_electrons_eV": 1.98, "polarisation_of_plasmon_and_onset": "none, as they are those of the mean ε", "lowest_plasmon_eV": 18.1, "interband_onset_eV": null, "reflectance_percent": {"450 nm": 56, "550 nm": 67, "633 nm": 70, "650 nm": 70}, "permittivity_at_633_nm": {"ε1": -15, "ε2": 25}, "interband_ε2": {"0.5 eV": 37, "0.75 eV": 66, "1 eV": 86, "1.25 eV": 63, "1.5 eV": 48, "2 eV": 24, "3 eV": 8.4, "5 eV": 8.0}, "plasmonic_quality_−ε1/ε2_at_633_nm": 0.61, "colour_CIELAB": {"L*": 86, "a*": -1, "b*": 10, "C*": 10}, "sunlight_absorbed_by_an_opaque_piece_percent": 34, "daylight_through_a_10_nm_film_percent": 22, "width_of_hyperbolic_range_eV": 0.0, "absorption_of_a_small_sphere_in_water_um2_per_um3": {"400 to 700 nm": 20, "700 to 1350 nm": 2.7}, "mean_interband_ε2_from_800_to_2500_nm": 64}, "structure": {"cell": {"a": 3.595, "c": 7.105}, "sites": [["Ni", "1a", 0, 0, 0], ["Ni", "1b", 0, 0, 0.5], ["Ni", "4i", 0, 0.5, 0.2704], ["Sn", "1c", 0.5, 0.5, 0], ["Si", "1d", 0.5, 0.5, 0.5]], "relaxed_in": "r²SCAN", "starting_structure": "a calculated one, made by putting other elements into a structure from the Materials Project or the Crystallography Open Database and relaxing it with the learned potential PET-OMat"}, "ground_state": {"method": "r²SCAN", "program": "dft", "energy_above_hull_meV_per_atom": 15, "magnetic_order": "ferromagnetic", "kind_of_order_is_decided_in_this_method": false}, "notes_on_the_results": {"notes": ["The mean ε₁ first rises through zero at 0.21 eV, but with an ε₂ of 56 that is too damped to count as a plasmon. The lowest zero that is sharp, or has little loss, is the plasmon at 18.10 eV.", "Up to 8 eV, the mean ε₂ of the transitions between bands has local peaks of 89 at 1.0 eV and 10 at 4.2 eV. It is already over 1 at 0.3 eV, the lowest energy that is looked at, so no onset is given. A clear window, in which it stays under 1 just above the plasmon, is looked for only where the plasmon lies under 5 eV.", "Between 0.5 and 5 eV, a small sphere of it in water absorbs with its most prominent peak at 3.48 eV, where its cross-section for each volume is 43 μm² per μm³ and ε is −0.61 + 7.3i. The sphere's plasmon needs ε₁ near −3.5 and a small ε₂.", "From 5.74 eV to 5.95 eV, ε₁ is negative for one polarisation and positive for another, and that is the widest of several such stretches. But to count as hyperbolic it has to be larger in size than ε₂ in both, and no such range is 0.05 eV wide. Within that stretch it comes nearest at 5.81 eV, where ε is 0.24 + 8.0i across c and −0.27 + 8.8i along c.", "The remaining notes are on the crystal's structure and ground state.", "The magnetic order is undecided, since the lowest states are too close to rank with confidence. DFT often gives a metal weak moments that the real one lacks, so this one's may not be real."]}, "run_times": {"this_property": ["r²SCAN single point with independent-particle optics (8 atoms, 968 k-points, 484-point k-mesh for the optics, 126 bands, k·p interpolation between the k-points, spin-polarised): 2.9 min on 4 vCPUs (AMD EPYC)."]}}